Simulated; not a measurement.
{"what": "The passage of one W atom through monolayer 1H-NbS₂ with two S vacancies, one in each face and as close as they can be.", "series": ["Metals through monolayer 1H-NbS₂ with two S vacancies, one in each face and as close as they can be (the metal changes)", "W through openings in monolayer 1H-NbS₂ (the opening changes)", "W through sheets with two chalcogen vacancies, one in each face and as close as they can be (the sheet changes)"], "method": "Plane-wave PAW DFT in our DFT code, with a smooth cutoff about 330 eV, Gaussian smearing of 0.1 eV, a dipole correction and a search for lower electronic states at each minimum and top. Structures, and every value that names no other method, are from rev-vdW-DF2 on a shifted 2×2 k-mesh, at its own lattice constant. The values of r²SCAN+rVV10, RPBE are single points at those structures, and not their own minima or saddles. RPBE has no dispersion. In our tests r²SCAN+rVV10 made cells of this sheet magnetic with no guest, which is probably false and makes that method's values noisy. Each value under energies includes the change that rev-vdW-DF2 gave on a shifted 4×4 k-mesh. The periodic cell is neutral, with one guest, and the sheet free-standing, with no substrate, metal film or field. Energies are static, with no zero-point or thermal terms, and with collinear spin and no spin–orbit coupling.", "search": "The learned potential PET-MAD-S 1.6 proposed the structures: it dropped the atom on up to ten spots of each face (or of one, where they're alike) and put it at 16 random places in the sheet, all within 2.5 Å of the defect's middle, and relaxed 14 ways through, of which 3 had their minima relaxed in DFT. The minima and tops given here were then relaxed in rev-vdW-DF2, with every atom free and the cell fixed, the tops by a climbing elastic band. The atom was also dropped into the widest channel in rev-vdW-DF2 itself. The path is the lowest over all those hops, which may be joined through copies by symmetry. Hops that looked far lower than the highest weren't climbed. No path was tried on which the atom stays behind in place of one of the sheet's, so a lower route may exist.", "lab_check": "The barriers are unchecked, as we found no measured one for a metal's passage through a known opening. Against related measurements, mostly on supported sheets or bulk crystals, r²SCAN+rVV10 missed two of our marks. Taking a top under the free atom's energy plus 0.3 eV as passable, it gave 4 of 5 reported outcomes (3 of them inferred with DFT's help), but not the only one that was blocked, Au at bilayer silica. For K on graphene it gave a binding 46% (0.46 eV) stronger, and a height just over 7% lower, than those on graphite, against marks of 25% and 7%. It met our marks on 6 bond lengths in graphene's holes (1.2% off on average; 4 are EXAFS fits of N-doped carbon powders) and on adatoms' sites and magnetism (5 of 6 right, but not Co's site).", "known_errors": "The search can miss a lower path or minimum. A second one, with other random starts and twice the effort, moved 5 of 58 random cases' barriers by over 0.1 eV: one down by 0.4 eV (53%), and four up by 8 to 14%. Another learned potential led DFT to a barrier over 0.1 eV lower in 2 of 27 (by 4 to 5%), and to such a deeper minimum in 1 of 28 (by 7% of its binding). Cells about twice as large moved 10 barriers by 0.05 eV on average (1.5% of their mean, but 45% of the smallest), and their binding energies by up to 7%, though the cases that depend most on the k-mesh weren't among them. In 4 cases VASP, on the same structures, differed by up to 0.02 eV in the barrier (at most 8%) and up to 0.13 eV in the binding energy (29% of that one).", "definitions": "A minimum counts if the guest has pulled none of the sheet's atoms from its place and lies within 3.3 Å of the defect's axis, or else only where no other was found. A landing is the lowest such one that an atom dropped from that side relaxed into, which can lie within the sheet, or at which the proposed paths stopped at over 2.1 Å from the middle on that side, if the way from there has the same top. A barrier is the path's top over that landing, so it leaves out the energy to get away again afterwards. The binding energy is the free atom's and the empty sheet's, less that of the deepest minimum that counts, which needn't lie on the path. A height is over the sheet's middle plane, as that lies about the atom. The solid metal is bcc W.", "empty_sheet": {"cell": "Nb16S30", "unstrained_lattice_constant_A": 3.332, "faces_are_alike": true, "widest_straight_channel_radius_to_the_nuclei_A": 1.89, "cell_moment_muB": {"rev-vdW-DF2": 0.0, "r²SCAN+rVV10": 1.86, "RPBE": 0.59}, "work_function_of_the_upper_face_eV": 6.1, "about": "This is the lowest form that was found from starts near the plain cut. One whose atoms have hopped to other sites could be lower.", "largest_move_as_the_opening_relaxed_A": 0.08}, "free_atom_moment_muB": {"rev-vdW-DF2": 6.0, "r²SCAN+rVV10": 6.0, "RPBE": 6.0}, "energies": {"barrier_from_above_eV": {"rev-vdW-DF2": 2.15, "r²SCAN+rVV10": 2.41, "RPBE": 2.15}, "binding_energy_eV": {"rev-vdW-DF2": 7.2, "r²SCAN+rVV10": 6.65, "RPBE": 6.05}, "top_over_the_free_atom_eV": {"rev-vdW-DF2": -5.05, "r²SCAN+rVV10": -4.24, "RPBE": -3.9}, "deepest_minimum_over_the_solid_metal_eV": {"rev-vdW-DF2": 1.54}, "top_over_the_solid_metal_eV": {"rev-vdW-DF2": 3.69}}, "agreement": {"barrier_from_above": "The 3 functionals span 0.26 eV (12% of rev-vdW-DF2's value), and agree on the sign.", "binding_energy": "The 3 functionals span 1.15 eV (16% of rev-vdW-DF2's value), and agree on the sign.", "top_over_the_free_atom": "The 3 functionals span 1.15 eV (23% of rev-vdW-DF2's value), and agree on the sign."}, "rates": {"about": "log₁₀ of the passages a second of an atom at the upper landing, by Arrhenius's law with an assumed, and not calculated, attempt frequency of 10¹³ per second. It leaves out getting away on the far side, and the atom's leaving by easier ways.", "at_100_C": {"rev-vdW-DF2": -16.0, "r²SCAN+rVV10": -19.5, "RPBE": -16.0, "spread_in_decades": 3.5}, "at_400_C": {"rev-vdW-DF2": -3.1, "r²SCAN+rVV10": -5.0, "RPBE": -3.1, "spread_in_decades": 1.9}}, "landing_from_above": {"height_A": 1.46, "nearest_neighbours_A": {"S": [2.41, 2.53, 2.72], "Nb": [2.5, 2.69, 2.92, 3.33]}, "guest_hirshfeld_moment_muB": 0.13, "guest_bader_charge_e": 0.19, "largest_move_of_a_sheet_atom_A": 0.73, "cell_moment_muB": {"rev-vdW-DF2": 0.33, "r²SCAN+rVV10": 1.04, "RPBE": 1.02}, "about_the_moments": "On the finer k-mesh rev-vdW-DF2 gives the cell 0.08 μB, so these moments, and the splitting of any levels, come partly from the coarser one.", "work_function_of_the_upper_face_eV": 5.84}, "top_of_the_path": {"height_A": -0.05, "nearest_neighbours_A": {"S": [2.41, 2.52, 2.63, 2.72], "Nb": [2.49, 2.64, 2.84, 2.99]}, "guest_hirshfeld_moment_muB": 0.0, "guest_bader_charge_e": 0.32, "sheet_bonds_opened": ["Nb–S from 2.43 to 3.92 Å"], "largest_move_of_a_sheet_atom_A": 1.69, "cell_moment_muB": {"rev-vdW-DF2": 0.0, "r²SCAN+rVV10": 0.05, "RPBE": 0.0}, "work_function_of_the_upper_face_eV": 5.66, "energy_of_bending_the_sheet_alone_eV": 4.16}, "path": {"about": "From above to below, in rev-vdW-DF2, without the finer mesh. Energies count from the landing from above, and the images' include the smearing's entropy.", "steps": [{"minimum_eV": 0.0, "height_A": 1.46, "nearest_neighbours_A": {"S": [2.41, 2.53, 2.72], "Nb": [2.5, 2.69, 2.92, 3.33]}}, {"hop": "climbed", "top_eV": 2.06, "images_height_A": [1.46, 1.24, 1.03, 1.09, 0.86, 0.33, 0.15, -0.16, -0.5], "images_eV": [0.01, 0.92, 1.2, 1.17, 1.67, 2.08, 1.45, 0.93, 0.38], "images_cell_moment_muB": [0.0, 0.4, 0.0, 0.0, 0.0, 0.0, 0.0, 0.0, 0.0]}, {"minimum_eV": 0.38, "height_A": -0.5, "nearest_neighbours_A": {"S": [2.33, 2.4, 2.4], "Nb": [2.69, 2.82, 3.05, 3.11]}}, {"hop": "climbed", "top_eV": 2.14, "images_height_A": [-0.5, -0.1, 0.09, 0.16, -0.05, -0.1, -0.41, -0.47, -0.98], "images_eV": [0.38, 0.87, 1.13, 1.73, 2.16, 1.58, 1.39, 1.31, 0.71], "images_cell_moment_muB": [0, 0, 0, 0, 0, 0, 0, 0, 0]}, {"minimum_eV": 0.71, "height_A": -0.98, "nearest_neighbours_A": {"S": [2.36, 2.45, 2.46, 2.71], "Nb": [2.56, 2.73, 2.85, 3.38]}}, {"hop": "climbed", "top_eV": 1.04, "images_height_A": [-0.98, -1.22, -1.63, -1.61, -1.46], "images_eV": [0.71, 1.04, 0.6, 0.43, 0.0], "images_cell_moment_muB": [0, 0, 0, 0, 0]}, {"minimum_eV": 0.0, "height_A": -1.46, "nearest_neighbours_A": {"S": [2.41, 2.53, 2.72], "Nb": [2.5, 2.69, 2.92, 3.33]}}], "crosses_this_far_from_the_axis_A": 1.3, "higher_paths_tops_eV": [2.17, 2.17]}, "structures": {"about": "Cartesian positions in Å, from rev-vdW-DF2, of the guest and of 24 of the sheet's atoms about its way.", "cell": [[13.329, 0.0, 0.0], [-6.664, 11.543, 0.0], [0.0, 0.0, 17.0]], "empty": ["Nb -1.64 0.95 0.00", "Nb -3.34 3.89 0.00", "S -1.66 2.81 1.55", "S -1.66 2.81 -1.55", "Nb 0.00 -1.89 0.00", "S 1.60 -2.84 1.55", "S 1.60 -2.84 -1.55", "Nb 1.64 0.94 0.00", "S 3.26 0.03 1.55", "S 3.26 0.03 -1.55", "Nb -0.01 3.82 0.00", "S 1.65 2.81 1.55", "S 1.65 2.81 -1.55", "S 0.00 5.76 1.56", "S 0.00 5.76 -1.56", "Nb 3.32 -1.92 0.00", "Nb 5.05 0.94 0.00", "Nb 3.34 3.89 0.00", "S 4.98 2.88 1.55", "S -3.26 0.03 1.55", "S -3.26 0.03 -1.55", "Nb -3.31 -1.91 0.00", "S -1.61 -2.84 1.55", "S -1.61 -2.84 -1.55"], "landing_from_above": ["W -0.38 0.85 1.30", "Nb -1.94 1.22 -0.61", "Nb -3.38 3.87 -0.10", "S -1.69 2.87 1.40", "S -1.68 3.17 -1.89", "Nb 0.00 -1.87 0.30", "S 1.68 -2.84 1.70", "S 1.56 -2.76 -1.42", "Nb 1.80 1.00 -0.28", "S 3.27 0.01 1.47", "S 3.42 -0.11 -1.67", "Nb 0.00 3.84 -0.11", "S 1.42 2.60 1.60", "S 1.68 2.91 -1.70", "S -0.03 5.67 1.56", "S 0.03 5.82 -1.55", "Nb 3.37 -1.97 0.03", "Nb 5.01 0.96 -0.02", "Nb 3.25 3.75 0.06", "S 4.98 2.85 1.59", "S -2.98 0.07 1.44", "S -3.44 -0.22 -1.75", "Nb -3.32 -1.95 0.08", "S -1.66 -2.86 1.74", "S -1.57 -2.82 -1.38"], "top_of_the_path": ["W 0.49 1.23 -0.17", "Nb -2.02 1.08 -0.98", "Nb -3.31 3.85 -0.20", "S -1.40 2.37 1.05", "S -1.77 3.17 -2.06", "Nb 0.01 -1.71 0.13", "S 1.52 -2.65 1.83", "S 1.65 -2.73 -1.29", "Nb 2.17 0.63 1.57", "S 4.09 -0.43 2.31", "S 2.90 0.10 -0.71", "Nb -0.07 4.01 -0.25", "S 1.53 2.92 1.55", "S 1.57 2.84 -1.61", "S 0.00 5.73 1.45", "S -0.04 5.92 -1.73", "Nb 3.42 -2.05 0.40", "Nb 5.01 0.96 0.31", "Nb 3.35 3.84 0.06", "S 5.02 2.97 1.71", "S -3.17 0.04 1.04", "S -3.64 -0.20 -2.11", "Nb -3.41 -1.97 -0.26", "S -1.71 -2.77 1.47", "S -1.51 -2.75 -1.57"]}, "run_times": ["relaxation with rev-vdW-DF2 in our DFT code (3 atoms): 11 s on 8 vCPUs (AMD EPYC).", "starting structures, relaxed by the learned potential PET-MAD-S 1.6 (46 atoms): 42 s on 4 vCPUs (AMD EPYC).", "rev-vdW-DF2 relaxations in our DFT code, with searches for lower electronic states, 23 runs (46 to 47 atoms): 75 to 426 s each on 16 vCPUs (AMD EPYC, Intel Xeon).", "a search for resting places and paths, by the learned potential PET-MAD-S 1.6 (47 atoms): 1,240 s on 8 vCPUs (AMD EPYC).", "rev-vdW-DF2 climbing elastic band in our DFT code, with a search for lower electronic states at its top, 5 runs (47 atoms): 369 to 1,616 s each on 16 vCPUs (AMD EPYC).", "single points in our DFT code, with searches for lower electronic states, by rev-vdW-DF2, r²SCAN+rVV10, RPBE, 4 runs (1 to 47 atoms): 26 to 1,640 s each on 16 vCPUs (AMD EPYC, Intel Xeon).", "single points in our DFT code, with searches for lower electronic states, by rev-vdW-DF2 (46 atoms): 330 s on 16 vCPUs (Intel Xeon).", "rev-vdW-DF2 relaxation of the solid metal in our DFT code (1 atoms): 9 s on 8 vCPUs (AMD EPYC)."]}